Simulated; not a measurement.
{"formula": "Sc6PdAs2Se3", "space_group": "C2/m", "property": "relaxed structure and formation energy", "method": {"name": "r²SCAN", "program": "dft", "known_error": "On compounds other than oxides and halides in our tests, it missed measured formation enthalpies by 0.06 eV per atom and volumes by 1.6% on average. Its competing phases and elements may have used any of our builds. Put on one zero, their energies agreed within 0.13 meV per atom in nine of ten, but about one magnetic run in fifty ended in another state."}, "notes": ["A learned potential took the relaxation's first steps, and DFT finished it. No distortion of lower symmetry was looked for, except any that an order of spins or orbitals brings, so the crystal may be unstable against one.", "The hull is built from a list of measured and predicted phases of these elements, in the same method. Most of those were relaxed by a learned potential and then loosely by DFT, which in a few left the potential's cell as it was.", "In our tests the cohesive energies of 22 transition metals missed by 0.4 eV per atom on average, and a compound carries its elements' errors in proportion.", "The states at the Fermi level are averaged over about 0.1 eV.", "A label such as Sc1 counts that element's sites, in the structure's order.", "Our list of phases has no other structure of this formula, so none was compared."], "structure": {"cell": {"a": 16.937, "b": 3.835, "c": 7.782, "beta": 103.89}, "sites": [["Sc", "4i", 0.1658, 0, 0.0896], ["Sc", "4i", 0.1706, 0, 0.5754], ["Sc", "4i", 0.4985, 0, 0.7576], ["Pd", "2a", 0, 0, 0], ["As", "4i", 0.3343, 0, 0.6678], ["Se", "2c", 0, 0, 0.5], ["Se", "4i", 0.3318, 0, 0.1681]], "relaxed_in": "r²SCAN", "before_relaxation": {"source": "a calculated one from the Alexandria database", "space_group": "C2/m", "cell": {"a": 16.968, "b": 3.851, "c": 7.798, "beta": 103.98}, "sites": [["Sc", "4i", 0.167, 0, 0.0896], ["Sc", "4i", 0.1705, 0, 0.5759], ["Sc", "4i", 0.4988, 0, 0.7543], ["Pd", "2a", 0, 0, 0], ["As", "4i", 0.3345, 0, 0.6687], ["Se", "2c", 0, 0, 0.5], ["Se", "4i", 0.3325, 0, 0.1682]]}}, "values": {"formation_energy_eV_per_atom": -1.569, "energy_above_hull_meV_per_atom": 67, "cohesive_energy_eV_per_atom": 5.03, "band_gap_eV": 0.0, "states_at_fermi_level_per_eV_per_atom": 0.52, "unenhanced_sommerfeld_coefficient_mJ_per_K2_per_mol_of_atoms": 1.22, "density_g_per_cm3": 5.16, "volume_Å3_per_atom": 20.45, "magnetic_order": "none", "dimensions_of_bonding": 3, "is_polar": false, "nearest_neighbours_Å": {"Sc–As": 2.68, "Sc–Pd": 2.69, "Sc–Se": 2.73}, "neighbours": {"Sc1": "2 As at 2.69 Å, 1 Pd at 2.73 Å and 3 Se (1 at 2.73 and 2 at 2.78 Å)", "Sc2": "3 As (2 at 2.68 and 1 at 2.69 Å) and 3 Se (2 at 2.78 and 1 at 2.81 Å) [ScAs₃Se₃ octahedron]", "Sc3": "2 Pd at 2.69 Å, 1 As at 2.70 Å and 3 Se (2 at 2.78 and 1 at 2.79 Å)", "Pd": "6 Sc (4 at 2.69 and 2 at 2.73 Å) [octahedron]", "As": "6 Sc (2 at 2.68, 3 at 2.69 and 1 at 2.70 Å)", "Se1 and Se2": "6 Sc at 2.73 to 2.81 Å"}, "shortest_distances_of_other_pairs_Å": {"Sc–Sc": 3.72, "Pd–Pd": 3.84}, "lowest_mixture_of_other_formulas": [{"formula": "Sc2AsSe", "space_group": "P6_3/mmc", "share_of_atoms": 0.667, "formation_energy_eV_per_atom": -1.767, "structure_is_from": "Alexandria"}, {"formula": "ScPd", "space_group": "Pm-3m", "share_of_atoms": 0.167, "formation_energy_eV_per_atom": -0.908, "structure_is_from": "the Materials Project"}, {"formula": "ScSe", "space_group": "P6_3/mmc", "share_of_atoms": 0.167, "formation_energy_eV_per_atom": -1.836, "structure_is_by_analogy": true}], "energy_above_that_mixture_meV_per_atom": 67}, "notes_on_the_results": {"notes": ["Through its 2 As and 3 Se, Sc1 shares edges with 8 Sc, and corners with 9 Sc (Sc–As/Se–Sc 88 to 180°). Through its 3 As and 3 Se, Sc2 shares edges with 12 Sc, and corners with 6 Sc (Sc–As/Se–Sc 178 to 180°). Through its 1 As and 3 Se, Sc3 shares edges with 5 Sc, and corners with 10 Sc (Sc–As/Se–Sc 87 to 180°). That count leaves out Pd.", "The formation energy is relative to hcp Sc (ferromagnetic in r²SCAN, unlike the real metal; the moments lower that metal by about 40 meV per Sc atom), fcc Pd (ferromagnetic in r²SCAN, unlike the real metal; the moments lower that metal by about 10 meV per Pd atom), black As (not its usual form) and trigonal Se.", "The ScSe in the mixture lies 33 meV per atom below a measured form, which is in space group Fm-3m (COD 1537916).", "No lower state came from starting with parallel or opposed spins."]}, "run_times": {"relaxation_and_ground_state": ["The learned potential PET-MAD, first guess at the structure, which DFT may not use (12 atoms): 14 s on 4 vCPUs (AMD EPYC).", "r²SCAN single point, 4 runs (12 atoms): from 19 s (160 k-points, light settings) to 41 s (135 k-points, light settings) on 4 vCPUs (Intel Xeon), summing to 2.1 min.", "r²SCAN single point, 9 runs: from 9 s to 59 s (both of those: 12 atoms, 135 k-points, spin-polarised, light settings) on 16 vCPUs, summing to 3.1 min.", "r²SCAN relaxation (12 atoms, 160 k-points, 5 steps): 14 s on 16 vCPUs (Intel Xeon).", "r²SCAN single point with band energies (12 atoms, 200 k-points, bands at 282 k-points): 19 s on 16 vCPUs (AMD EPYC).", "Together these used 67 vCPU-minutes."]}}